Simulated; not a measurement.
{"formula": "Y5Bi4P", "space_group": "I4/m", "property": "Bader charges", "method": {"name": "r²SCAN+rVV10, with Bader's analysis of the density", "program": "our DFT code", "known_error": "In our tests on over 100 crystals, our DFT code's and VASP's mean charges of an element differed by 0.01 e in the median, and by about 0.3 e at most, in perchlorates, where our DFT code's match a calculation with all the electrons."}, "notes": ["A Bader charge is not an oxidation state: in a salt it's usually smaller, and in an alloy it also counts how the atoms share the space.", "Our own script averages the atoms' charges, and gives any maximum of the density on a bond between two like atoms of a non-metal or metalloid to those atoms.", "Electrons between the atoms, as in an electride, count as an atom's unless the density has a maximum there.", "The values leave out spin–orbit coupling."], "structure": {"cell": {"a": 9.742, "c": 6.197}, "sites": [["Y", "2a", 0, 0, 0], ["Y", "8h", 0.2201, 0.4034, 0], ["Bi", "8h", 0.0933, 0.697, 0], ["P", "2b", 0, 0, 0.5]], "relaxed_in": "r²SCAN+rVV10", "starting_structure": "a calculated one from the Alexandria database"}, "values": {"mean_charges_e": {"Y": 1.73, "Bi": -1.68, "P": -1.95}, "mean_basin_volumes_Å3": {"Y": 17.0, "Bi": 43.4, "P": 35.4}}, "ground_state": {"method": "r²SCAN+rVV10", "program": "our DFT code", "energy_above_hull_meV_per_atom": 50, "magnetic_order": "none"}, "notes_on_the_results": {"notes": ["The remaining notes are on the crystal's structure and ground state.", "Spin–orbit coupling takes the ground state's density of states at the Fermi level from 0.13 to 0.16 per eV per atom."]}, "run_times": {"this_property": ["Our DFT code, r²SCAN+rVV10 single point with Bader charges (10 atoms, 320 k-points): 12 s on 16 vCPUs (AMD EPYC)."]}}